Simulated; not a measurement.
{"formula": "Ca6MgAg2", "space_group": "Immm", "property": "orbital make-up of the electronic states", "method": {"name": "r²SCAN, with Löwdin's projections of the states", "program": "our DFT code", "known_error": "In our tests on 61 crystals, our DFT code and VASP agreed within 0.05 eV on a centre and 1 point on a share nine times in ten, but another choice of orbitals often changes a share by 10 to 60% of itself, and typically moves a centre by 0.1 eV, or by 0.3 for an early metal's d and 0.7 for a metal's p."}, "notes": ["Our DFT code projects the states on free atoms' orbitals, made orthogonal by Löwdin's method, and our own script averages over energy, so counts and shares are approximate.", "A shell's centre is the mean energy of the middle 80% of its filled states, over all its element's atoms, and its marks are the means around their 10% and 90% points. Its count includes its share of the bonds, so a formally empty shell has one too.", "Energies are from the Fermi level, and states are counted down to −12 eV. A shell may have gaps between its marks, so its centre is a mean and needn't be a level. Weight in a distant band can pull a mark far out, and the centre too.", "Densities of states are of both spins, and are converged to about 5%, except beside narrow peaks and in dips. Those at the Fermi level are averaged over about 0.1 eV, so beside a steep edge they take in its tail.", "The empty d shell of Ca is projected on for the shares, and not for the counts.", "The d shell of Ca is wide enough to take in part of the neighbours' states, so its weight at the Fermi level can be too high."], "caution": "Some of these results are doubtful; see the notes after them.", "structure": {"cell": {"a": 10.03, "b": 10.264, "c": 11.516}, "sites": [["Ca", "8l", 0, 0.1945, 0.2447], ["Ca", "8m", 0.311, 0, 0.3358], ["Ca", "8n", 0.2915, 0.1834, 0], ["Mg", "2a", 0, 0, 0], ["Mg", "2c", 0.5, 0.5, 0], ["Ag", "4g", 0, 0.314, 0], ["Ag", "4j", 0.5, 0, 0.1261]], "relaxed_in": "r²SCAN", "starting_structure": "a calculated one from the Alexandria database"}, "values": {"filled_shells": {"Ag 4d": {"electrons_per_atom": 9.9, "centre_eV": -5.13, "lower_mark_eV": -5.4, "upper_mark_eV": -4.8}}, "states_at_the_fermi_level_per_eV_per_atom": 0.89, "mean_states_per_eV_per_atom_in_ranges_from_the_fermi_level": {"−1.5 to 0 eV": 0.54, "−0.3 to 0 eV": 0.77, "0 to 0.3 eV": 0.91, "0 to 1.5 eV": 0.96}, "shares_at_the_fermi_level_percent": {"Ca 3d": 56, "Ag 4d": 1, "the rest": 43}, "states_at_the_fermi_level_per_eV_per_atom_of_its_element": {"Ca 3d": 0.75, "Ag 4d": 0.026}}, "ground_state": {"method": "r²SCAN", "program": "our DFT code", "energy_above_hull_meV_per_atom": 10, "magnetic_order": "none"}, "notes_on_the_results": {"notes": ["Within 1.5 eV of the Fermi level the density of states, per eV and atom and averaged over about 0.1 eV, is highest (1.31) at +0.85 eV. It stays above half of that from −0.28 to +1.08 eV. Within 1.5 eV of the Fermi level it is lowest (0.34) at −1.30 eV.", "The rest of the states lies in shells that aren't named, such as most elements' outer s, or in no orbital, as between the atoms. At the Fermi level it is so large that the named shells are a poor description. Most metals' empty p shells aren't projected on, so their neighbours' counts and shares take in part of that weight."]}, "run_times": {"this_property": ["Our DFT code, r²SCAN single point with density of states, 2 runs (18 atoms, 5×5×5 k-mesh, 9×9×9 k-mesh for the density of states): 68 to 70 s each on 16 vCPUs (AMD EPYC).", "Of these, the runs added for the analysis of the shells (methods run: r²SCAN) used 18 vCPU-minutes.", "Of these, the runs added for the analysis of the Fermi level (methods run: r²SCAN) used 19 vCPU-minutes.", "A calculation may also rest on runs that weren't added for it."]}}